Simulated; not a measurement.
{"formula": "Ca3Se2S", "space_group": "Immm", "property": "electric field gradients and quadrupole couplings", "method": {"name": "r²SCAN+rVV10", "program": "dft", "known_error": "In our tests on 74 crystals, 83 quadrupole couplings of various elements lay typically 10% from the measured ones, and within 25% four times in five, though small ones can be far off."}, "notes": ["The gradients are for atoms at rest. Vzz is the tensor's principal value of largest size. A coupling is the size of eQVzz/h, for the isotope's tabulated quadrupole moment Q (Stone, IAEA, INDC(NDS)-0833, 2021). A site's number counts its element's sites in the structure's order.", "The remaining notes are on the crystal's structure and ground state.", "The gap in r²SCAN+rVV10 is typically 20 to 30% too narrow, by our tests."], "values": {"sites": {"Ca1": {"Vzz_1e21_V_per_m2": 0.6, "asymmetry": 0.2, "isotope": "43Ca", "quadrupole_coupling_size_MHz": 0.597, "highest_NQR_line_MHz": 0.127}, "Ca2": {"Vzz_1e21_V_per_m2": -0.22, "asymmetry": 0.41, "isotope": "43Ca", "quadrupole_coupling_size_MHz": 0.219, "highest_NQR_line_MHz": 0.046}, "Se": {"Vzz_1e21_V_per_m2": 0.64, "asymmetry": 0.15}, "S": {"Vzz_1e21_V_per_m2": -0.57, "asymmetry": 0.26, "Vzz_axis": "along c", "isotope": "33S", "quadrupole_coupling_size_MHz": 0.948, "highest_NQR_line_MHz": 0.479}}}, "structure": {"cell": {"a": 4.118, "b": 5.836, "c": 12.373}, "sites": [["Ca", "2a", 0, 0, 0], ["Ca", "4i", 0, 0, 0.3394], ["Se", "4j", 0.5, 0, 0.1677], ["S", "2d", 0.5, 0, 0.5]], "relaxed_in": "r²SCAN+rVV10", "starting_structure": "a calculated one from the Alexandria database"}, "ground_state": {"method": "r²SCAN+rVV10", "program": "dft", "energy_above_hull_meV_per_atom": 8, "magnetic_order": "none"}, "notes_on_the_results": {"notes": ["By Löwdin's projections, S's p orbital along the axis of Vzz holds 1.67 electrons, and the two across it 1.66 each on average. These counts move charge from anions to cations, so they compare only between sites with like neighbours, and to about 0.03 electron. In our tests an imbalance of under 0.2 electron followed the gradient poorly."]}, "run_times": {"this_property": ["r²SCAN+rVV10 single point with electric field gradients (6 atoms, 243 k-points): 11 s on 4 vCPUs (AMD EPYC).", "r²SCAN+rVV10 single point (6 atoms, 243 k-points): 15 s on 4 vCPUs (AMD EPYC).", "Together these used 1.7 vCPU-minutes."]}}